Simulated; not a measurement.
{"material": "amorphous MgAl₂O₄", "defect": "W in place of Al", "method": "These results are calculated by density functional theory, in the hybrid HSE06 unless a key names another functional. The film is modelled by 6 periodic cells, with no surface, which were chosen from 8 for a low energy and a wide gap. First the learned potential PET-MAD-S 1.6 quenched them from the melt at about 60 K/ps, with springs to keep hot anions from pairing. r²SCAN then aged each by keeping whichever of over 100 local disturbances lowered it, and r²SCAN+rVV10 relaxed it to zero stress. Plain r²SCAN then relaxed its atoms once more. Each site is a random Al atom of a cell. The film only relaxes about the defect, and isn't melted or annealed with it, so an impurity that was there during growth may be bonded otherwise. Our plane-wave PAW DFT code relaxed each charge at fixed volume and spin, first in r²SCAN (500 eV) from distorted starts and from the neighbouring charges' structures, and then in HSE06 (450 eV) from the best of those, at the k-point (¼, ¼, ¼), with Γ too for the band edges. Spin–orbit coupling and zero-point motion are left out. Charged cells have Kumagai and Oba's correction, and vertical levels that of Gake et al., both in our own code, with the film's dielectric constants from perturbation theory in r²SCAN, at Γ in one to three of its cells.", "known_error": "In our tests, mostly on vacancies, H and main-group guests in oxides and nitrides, a site's thermodynamic level in HSE06 moved by 0.05 eV in VASP at the same structures (root mean square), by 0.2 in a cell four times as large, and by 0.2 with 60% more starts, which moved a mean of six sites by 0.1. Most hardly moved, and a few by 1 eV or more. Those starts moved HSE06's vertical levels by 0.4 eV, and formation energies in both HSE06 and r²SCAN by 0.2, apart from two sites in Si₃N₄. Where we compared them, HSE06's gaps of such cells lay from about 1.5 eV under measured ones (SiO₂ and AlN) to about 1 over (Nb₂O₅), so whether a level near an edge is in a real film's gap isn't settled.", "check_against_measurements": "In HSE06, eleven vertical levels in amorphous oxides were 0.9 eV from measured absorption, photoemission and detrapping energies (root mean square), which misses our bar of 0.6, though an absorption also has the attraction that these leave out. The error in a change was 1.2 eV, against 2.1 for predicting none. HSE06's thermodynamic levels in two silicate glasses failed against redox potentials in melts: under 80% of pairs were in order, and changes were worse than predicting none. A melt compensates each charge and these cells don't, and the errors follow the defect's charge, by about 1 eV for each unit.", "definitions": "A level is the Fermi level at which two relaxed charges are equal in energy, whatever barrier lies between them. A vertical level keeps the atoms of its first charge, and has no attraction between electron and hole. Each method's edges are its own highest filled and lowest empty levels of the same cell with nothing added. They can be tail states, and they and the film's own traps can lie on the miscoordinated atoms that a fast quench leaves. U is the level at which a charge gains an electron less that at which it loses one. It is given only at sites where every carrier is on or beside the defect, and the spin on the W changes in both steps with no bond between anions made or broken, so its mean needn't be the difference of the mean levels. A carrier counts as spread if under about half of it lies in a sphere of 15 atoms' volume. So small a cell can't hold a shallow, hydrogen-like state. A state with no unpaired electron is spin-restricted. Each method has its own state of each charge, which is the lowest that it found, except that one with a spread carrier has to be 0.7 eV lower to count, and one with a carrier trapped elsewhere 0.5 eV. Charges that weren't tried can be lower, as the film itself can trap further carriers. A bond is any contact within 0.45 Å of the covalent radii's sum that no third atom bridges at over 80°. Formation energies have the Fermi level at the method's own valence edge, and exchange atoms with bcc W and fcc Al. They leave out what the glass itself gained, where undoing the defect shows a gain. If the W held all the change, its formal valence would be the charge plus 3. An atom's spin or share is that in its Voronoi cell.", "charges_tried": ["+3", "+2", "+1", "0", "−1"], "site": "5 of 6", "place_angstrom": [2.37, 7.4, 9.91], "bonds_of_the_Al_that_was_there_in_r2scan": "O at 1.80, O at 1.86, O at 1.92, O at 1.98, O at 2.02, O at 2.06 Å", "the_host_cells_atoms_by_number_of_bonds_in_r2scan": {"Al": {"4": 20, "5": 8, "6": 2}, "Mg": {"4": 2, "5": 10, "6": 3}, "O": {"2": 1, "3": 31, "4": 27, "5": 1}}, "structure_before_relaxing_made_from_the_r2scan_host": {"lattice_angstrom": [[10.273, 0.013, -0.194], [0.013, 10.474, -0.125], [-0.193, -0.126, 10.671]], "positions_angstrom": {"Al1": [0.0, 4.63, 5.77], "Al2": [-0.74, 8.29, 9.81], "Al3": [2.14, 2.19, 1.51], "Al4": [6.26, 0.18, 3.02], "Al5": [10.37, 5.87, 7.88], "Al6": [6.32, 7.61, 3.11], "Al7": [8.72, 0.2, 7.76], "Al8": [4.37, 4.16, 2.86], "Al9": [6.76, 8.3, 8.39], "Al10": [1.55, 3.83, 8.98], "Al11": [5.76, 2.62, 5.35], "Al12": [2.84, 1.79, 7.32], "Al13": [0.47, 4.34, 3.22], "Al14": [10.03, 9.59, 5.13], "Al15": [5.67, 7.75, 0.19], "Al16": [7.42, 4.69, 3.81], "Al17": [0.39, 2.0, 6.72], "Al18": [4.22, 7.07, 7.0], "Al19": [1.99, 5.23, 0.73], "Al20": [8.89, 7.08, 4.88], "Al21": [1.87, 9.85, 3.3], "Al22": [3.37, 7.09, 2.07], "Al23": [8.21, 9.26, 1.19], "Al24": [4.04, 2.25, 9.88], "Al25": [7.39, 5.6, 9.56], "Al26": [3.21, 9.49, 5.88], "Al27": [6.65, 3.67, 0.79], "Al28": [8.36, 1.2, 10.35], "Al29": [5.61, 0.79, 7.33], "Mg30": [6.28, 5.41, 6.61], "Mg31": [3.41, 10.07, 0.82], "Mg32": [1.05, 0.64, 9.88], "Mg33": [7.96, 3.09, 7.39], "Mg34": [3.9, 9.6, 8.66], "Mg35": [5.98, 0.21, 10.63], "Mg36": [9.9, 3.89, 0.16], "Mg37": [1.71, 7.2, 4.77], "Mg38": [6.58, 9.02, 5.76], "Mg39": [1.33, 8.95, 7.93], "Mg40": [2.93, 4.34, 5.94], "Mg41": [3.59, 1.8, 4.21], "Mg42": [4.37, 4.91, 9.1], "Mg43": [9.98, 1.05, 2.37], "Mg44": [0.39, 7.25, 2.09], "O45": [5.7, 1.5, 4.0], "O46": [10.15, 7.26, 3.76], "O47": [1.33, 4.84, 7.26], "O48": [9.46, 6.09, 6.3], "O49": [1.82, 7.02, 0.8], "O50": [4.99, 0.96, 9.04], "O51": [2.54, 5.44, 9.72], "O52": [7.84, 9.97, 10.31], "O53": [6.24, 9.16, 3.88], "O54": [4.87, 9.74, 6.64], "O55": [8.09, 7.31, 9.12], "O56": [8.47, 1.66, 8.68], "O57": [9.7, 8.46, 0.71], "O58": [0.56, 7.33, 8.94], "O59": [0.38, 5.21, 1.72], "O60": [7.21, 9.8, 7.57], "O61": [4.3, 3.75, 4.61], "O62": [-0.16, 4.63, 9.3], "O63": [9.19, 4.47, 3.9], "O64": [2.23, 8.13, 3.03], "O65": [3.18, 5.26, 2.06], "O66": [3.04, 1.4, 0.02], "O67": [9.75, 0.51, 6.35], "O68": [9.53, 3.25, 6.27], "O69": [-0.35, 9.75, 8.82], "O70": [7.2, 2.04, 0.5], "O71": [3.58, 2.65, 2.39], "O72": [1.2, 8.77, 5.97], "O73": [5.58, 8.85, 9.58], "O74": [4.86, 6.79, 2.92], "O75": [3.26, 3.12, 8.54], "O76": [2.59, 0.02, 7.49], "O77": [5.27, 10.39, 1.46], "O78": [1.7, 3.54, 0.2], "O79": [7.38, 6.5, 4.08], "O80": [0.81, 2.7, 2.74], "O81": [6.86, 1.73, 6.55], "O82": [6.26, 4.2, 2.49], "O83": [1.39, 5.01, 4.65], "O84": [1.92, 0.38, 2.01], "O85": [6.06, 7.38, 7.02], "O86": [0.24, 10.21, 3.8], "O87": [3.47, 7.71, 5.59], "O88": [10.11, 1.62, 0.37], "O89": [4.01, 7.94, 0.6], "O90": [4.95, 3.56, 10.54], "O91": [1.08, 2.06, 8.36], "O92": [7.18, 4.68, 8.12], "O93": [6.96, 7.98, 1.43], "O94": [2.16, 9.3, 9.86], "O95": [4.42, 1.91, 6.47], "O96": [6.82, 4.07, 5.32], "O97": [4.34, 5.33, 7.08], "O98": [3.04, -0.04, 4.55], "O99": [5.75, 6.18, 9.93], "O100": [3.27, 7.72, 8.31], "O101": [1.92, 2.39, 5.91], "O102": [8.03, 0.1, 2.45], "O103": [8.56, 8.67, 5.49], "O104": [8.01, 4.65, 0.22], "W105": [2.37, 7.4, 9.91]}}, "gap_in_hse06_ev": 5.15, "gap_in_r2scan_ev": 4.05, "levels": [{"charges": "+3/+2", "above_valence_edge_in_hse06_ev": 2.2, "below_conduction_edge_in_hse06_ev": 2.95, "above_valence_edge_in_r2scan_ev": 1.46}, {"charges": "+2/+1", "above_valence_edge_in_hse06_ev": 2.67, "below_conduction_edge_in_hse06_ev": 2.47, "above_valence_edge_in_r2scan_ev": 1.97}, {"charges": "+1/0", "above_valence_edge_in_hse06_ev": 3.72, "below_conduction_edge_in_hse06_ev": 1.42, "above_valence_edge_in_r2scan_ev": 2.92}, {"charges": "0/−1", "above_valence_edge_in_hse06_ev": 5.16, "below_conduction_edge_in_hse06_ev": -0.02, "above_valence_edge_in_r2scan_ev": 4.15, "notes_on_hse06": ["Here it lies above the conduction edge, so charge −1 is at best metastable."]}], "vertical_levels": [{"from_charge": "+3", "to_charge": "+2", "above_valence_edge_in_hse06_ev": 3.59, "below_conduction_edge_in_hse06_ev": 1.56}, {"from_charge": "+2", "to_charge": "+3", "above_valence_edge_in_hse06_ev": 0.28, "below_conduction_edge_in_hse06_ev": 4.87}, {"from_charge": "+2", "to_charge": "+1", "above_valence_edge_in_hse06_ev": 4.14, "below_conduction_edge_in_hse06_ev": 1.0}, {"from_charge": "+1", "to_charge": "+2", "above_valence_edge_in_hse06_ev": 1.28, "below_conduction_edge_in_hse06_ev": 3.87}, {"from_charge": "+1", "to_charge": "0", "above_valence_edge_in_hse06_ev": 5.06, "below_conduction_edge_in_hse06_ev": 0.09}, {"from_charge": "0", "to_charge": "+1", "above_valence_edge_in_hse06_ev": 2.42, "below_conduction_edge_in_hse06_ev": 2.72}, {"from_charge": "−1", "to_charge": "0", "above_valence_edge_in_hse06_ev": 2.95, "below_conduction_edge_in_hse06_ev": 2.2}], "u_by_charge_in_hse06_ev": {"+2": 0.47, "+1": 1.05, "0": 1.44}, "gained_by_the_glass_itself_in_hse06_ev": 0.03, "gained_by_the_glass_itself_in_r2scan_ev": 0.02, "states_in_hse06": [{"charge": "+3", "unpaired_electrons": 0, "lowest_of_the_charges_tried_at_fermi_levels": "below 2.20 eV", "formation_energy_in_r2scan_ev": -0.54, "correction_included_in_hse06_ev": 2.16, "bonds_of_the_added_W": "O at 1.83, O at 1.85, O at 1.86, O at 1.88, O at 1.89, O at 2.26 Å", "unpaired_electrons_tried_in_either_method": [0], "starts": {"HSE06": 1, "r²SCAN": 10}, "largest_force_ev_per_angstrom": 0.026, "relaxed_positions_of_atoms_that_moved_over_0.15_angstrom": {"Al2": [-1.17, 8.8, 9.95], "Al3": [2.27, 2.03, 1.72], "Al5": [10.18, 6.02, 7.83], "Al7": [8.48, 0.46, 7.57], "Al9": [6.66, 8.18, 8.4], "Al10": [1.63, 3.71, 8.69], "Al12": [2.98, 1.77, 7.26], "Al14": [9.97, 9.6, 4.97], "Al18": [4.31, 7.07, 6.83], "Al22": [3.53, 7.04, 2.27], "Al23": [8.16, 9.27, 1.38], "Al25": [7.61, 5.57, 9.43], "Mg32": [0.85, 0.99, 9.91], "Mg36": [9.8, 4.14, 0.06], "Mg39": [0.96, 9.37, 7.64], "Mg42": [4.81, 4.89, 8.93], "Mg43": [9.86, 1.18, 2.4], "O47": [1.17, 4.86, 7.43], "O49": [1.56, 7.03, 0.49], "O51": [2.97, 5.67, 9.77], "O55": [8.2, 7.51, 8.98], "O58": [0.85, 7.44, 8.58], "O62": [-0.94, 5.12, 9.23], "O66": [2.87, 1.62, 0.04], "O69": [-0.36, 9.97, 8.93], "O72": [1.18, 8.84, 5.81], "O74": [4.93, 6.53, 3.13], "O78": [1.44, 3.94, -0.29], "O80": [0.96, 2.68, 2.77], "O81": [7.07, 1.55, 6.61], "O84": [2.04, 0.28, 1.99], "O88": [10.03, 1.78, 0.45], "O89": [4.02, 7.82, 0.72], "O92": [6.82, 4.59, 8.14], "O94": [2.42, 9.27, 9.89], "O95": [4.59, 1.89, 6.51], "O96": [6.96, 3.96, 5.35], "O99": [5.99, 6.41, 9.72], "O100": [3.56, 7.7, 8.29], "W105": [2.35, 7.42, 9.7]}}, {"charge": "+2", "unpaired_electrons": 1, "carriers": "on or beside the defect", "lowest_of_the_charges_tried_at_fermi_levels": "above 2.20 eV and below 2.67 eV", "formation_energy_in_r2scan_ev": 0.92, "correction_included_in_hse06_ev": 1.2, "bonds_of_the_added_W": "O at 1.81, O at 1.89, O at 1.93, O at 2.04, O at 2.08, O at 2.11 Å", "atoms_with_most_spin": [{"atom": "W105", "spin": 0.75}], "unpaired_electrons_tried_in_either_method": [1], "starts": {"HSE06": 1, "r²SCAN": 13}, "largest_force_ev_per_angstrom": 0.017, "relaxed_positions_of_atoms_that_moved_over_0.15_angstrom": {"Al2": [-0.95, 8.56, 9.84], "Al5": [10.15, 6.02, 7.95], "Al7": [8.61, 0.33, 7.66], "Al10": [1.76, 3.85, 8.91], "Al22": [3.52, 7.09, 2.25], "Al25": [7.59, 5.51, 9.51], "Mg31": [3.49, 10.26, 0.82], "Mg32": [0.99, 0.81, 9.82], "Mg36": [9.82, 4.13, 0.16], "Mg39": [1.11, 9.2, 7.78], "Mg41": [3.64, 1.76, 4.07], "Mg42": [4.74, 4.83, 9.0], "O47": [1.13, 4.88, 7.52], "O49": [1.68, 7.0, 0.67], "O55": [8.12, 7.42, 8.98], "O58": [0.58, 7.5, 8.86], "O62": [-0.9, 5.1, 9.38], "O69": [-0.38, 9.92, 8.81], "O74": [4.93, 6.72, 3.11], "O78": [1.5, 3.66, 0.02], "O92": [6.84, 4.56, 8.19], "O99": [5.92, 6.24, 9.86], "O100": [3.44, 7.66, 8.32]}}, {"charge": "+1", "unpaired_electrons": 2, "carriers": "on or beside the defect", "lowest_of_the_charges_tried_at_fermi_levels": "above 2.67 eV and below 3.72 eV", "formation_energy_in_r2scan_ev": 2.89, "correction_included_in_hse06_ev": 0.4, "bonds_of_the_added_W": "O at 1.90, O at 1.96, O at 2.01, O at 2.07, O at 2.10, O at 2.16 Å", "atoms_with_most_spin": [{"atom": "W105", "spin": 1.48}], "unpaired_electrons_tried_in_either_method": [0, 2], "starts": {"HSE06": 1, "r²SCAN": 16}, "largest_force_ev_per_angstrom": 0.015, "relaxed_positions_of_atoms_that_moved_over_0.15_angstrom": {"Al2": [-0.86, 8.41, 9.79], "Al3": [2.0, 2.08, 1.54], "Al5": [10.13, 5.97, 7.93], "Al10": [1.75, 3.84, 8.92], "Al25": [7.51, 5.54, 9.5], "Al28": [8.53, 1.17, 10.39], "Mg31": [3.53, 10.2, 0.85], "Mg36": [9.78, 4.24, 0.14], "Mg42": [4.68, 4.82, 9.02], "O47": [1.13, 4.85, 7.52], "O51": [2.68, 5.38, 9.73], "O62": [-1.0, 5.04, 9.3], "O70": [7.35, 2.04, 0.5], "O78": [1.43, 3.7, -0.01], "O88": [10.28, 1.42, 0.43], "O92": [6.76, 4.54, 8.21], "O94": [2.29, 9.39, 9.88], "O100": [3.21, 7.81, 8.1], "O104": [7.91, 4.73, 0.36]}}, {"charge": "0", "unpaired_electrons": 3, "carriers": "on or beside the defect", "lowest_of_the_charges_tried_at_fermi_levels": "above 3.72 eV", "formation_energy_in_r2scan_ev": 5.81, "bonds_of_the_added_W": "O at 1.99, O at 2.08, O at 2.09, O at 2.13, O at 2.15, O at 2.19 Å", "atoms_with_most_spin": [{"atom": "W105", "spin": 2.23}, {"atom": "O100", "spin": 0.13, "from_the_added_atom_angstrom": 2.1, "bonds": "Al at 1.73, Mg at 1.98, W at 2.09, Mg at 2.13 Å"}, {"atom": "O49", "spin": 0.11, "from_the_added_atom_angstrom": 2.0, "bonds": "Al at 1.78, Mg at 1.94, Al at 1.95, W at 1.99 Å"}, {"atom": "O51", "spin": 0.11, "from_the_added_atom_angstrom": 2.1, "bonds": "Al at 1.88, Al at 1.90, Mg at 2.14, W at 2.15 Å"}], "other_minima": [{"uncorrected_energy_over_this_in_hse06_ev": 0.64, "unpaired_electrons": 1}], "unpaired_electrons_tried_in_either_method": [1, 3], "starts": {"HSE06": 2, "r²SCAN": 22}, "largest_force_ev_per_angstrom": 0.046, "relaxed_positions_of_atoms_that_moved_over_0.15_angstrom": {"Al5": [10.14, 5.93, 7.93], "Al10": [1.74, 3.8, 8.98], "Al18": [4.19, 7.11, 6.85], "Mg33": [7.89, 3.11, 7.52], "Mg36": [9.76, 4.21, 0.16], "Mg42": [4.61, 4.86, 9.06], "O47": [1.13, 4.8, 7.54], "O49": [1.88, 6.91, 0.92], "O51": [2.64, 5.25, 9.8], "O62": [-1.0, 5.02, 9.31], "O78": [1.41, 3.63, 0.08], "O87": [3.49, 7.73, 5.42], "O88": [10.24, 1.4, 0.44], "O89": [4.06, 8.0, 0.73], "O92": [6.76, 4.54, 8.22], "O94": [2.29, 9.46, 9.82], "O100": [3.17, 7.94, 7.98], "O104": [7.9, 4.73, 0.37]}}, {"charge": "−1", "unpaired_electrons": 2, "carriers": "on or beside the defect", "formation_energy_in_r2scan_ev": 9.96, "correction_included_in_hse06_ev": -0.05, "bonds_of_the_added_W": "O at 1.99, O at 2.09, O at 2.10, O at 2.14, O at 2.16, O at 2.27 Å", "atoms_with_most_spin": [{"atom": "W105", "spin": 1.56}, {"atom": "O49", "spin": 0.1, "from_the_added_atom_angstrom": 2.0, "bonds": "Al at 1.79, Al at 1.94, Mg at 1.95, W at 1.99 Å"}], "other_minima": [{"uncorrected_energy_over_this_in_hse06_ev": 0.19, "unpaired_electrons": 4, "carriers": "some trapped elsewhere in the film"}], "unpaired_electrons_tried_in_either_method": [0, 2, 4], "starts": {"HSE06": 2, "r²SCAN": 20}, "largest_force_ev_per_angstrom": 0.042, "relaxed_positions_of_atoms_that_moved_over_0.15_angstrom": {"Al5": [10.2, 5.97, 7.94], "Al9": [6.73, 8.08, 8.44], "Al12": [2.98, 1.79, 7.23], "Al15": [5.48, 7.65, 0.03], "Al18": [4.23, 7.12, 6.86], "Al25": [7.73, 5.46, 9.45], "Mg31": [3.5, 10.22, 0.84], "Mg41": [3.77, 1.75, 4.04], "Mg42": [4.46, 5.18, 9.22], "O47": [1.13, 4.79, 7.45], "O51": [2.41, 5.27, 9.75], "O55": [8.32, 7.33, 8.84], "O62": [-0.73, 4.97, 9.41], "O65": [3.06, 5.25, 2.18], "O74": [4.87, 6.6, 2.95], "O77": [5.31, 10.58, 1.45], "O78": [1.54, 3.55, 0.2], "O87": [3.51, 7.72, 5.42], "O89": [4.03, 8.24, 0.93], "O91": [0.95, 2.13, 8.5], "O92": [7.07, 4.51, 8.13], "O93": [6.83, 7.96, 1.35], "O94": [2.36, 9.45, 9.83], "O99": [6.18, 6.41, 9.63], "O100": [3.19, 7.94, 7.98], "W105": [2.68, 7.39, 9.93]}}]}